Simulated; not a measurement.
{"formula": "ZrZnGa", "space_group": "Pnma", "property": "relaxed structure and formation energy", "method": {"name": "r²SCAN", "program": "dft", "known_error": "On alloys and other crystals with few anions or none in our tests, it missed measured formation enthalpies by 0.05 eV per atom and volumes by 1.5% on average. Its competing phases and elements may have used any of our builds. Put on one zero, their energies agreed within 0.13 meV per atom in nine of ten, but about one magnetic run in fifty ended in another state."}, "notes": ["A learned potential took the relaxation's first steps, and DFT finished it. No distortion of lower symmetry was looked for, except any that an order of spins or orbitals brings, so the crystal may be unstable against one.", "The hull is built from a list of measured and predicted phases of these elements, in the same method. Most of those were relaxed by a learned potential and then loosely by DFT, which in a few left the potential's cell as it was.", "In our tests the cohesive energies of 22 transition metals missed by 0.4 eV per atom on average, and a compound carries its elements' errors in proportion.", "The states at the Fermi level are averaged over about 0.1 eV.", "The formation energy is relative to ω-Zr (lower in r²SCAN than its usual form), hcp Zn and α-Ga."], "values": {"formation_energy_eV_per_atom": -0.561, "energy_above_hull_meV_per_atom": 0, "cohesive_energy_eV_per_atom": 3.89, "band_gap_eV": 0.0, "states_at_fermi_level_per_eV_per_atom": 0.31, "unenhanced_sommerfeld_coefficient_mJ_per_K2_per_mol_of_atoms": 0.74, "density_g_per_cm3": 7.36, "volume_Å3_per_atom": 17.02, "magnetic_order": "none", "dimensions_of_bonding": 3, "is_polar": false, "nearest_neighbours_Å": {"Zn–Ga": 2.45, "Zr–Ga": 2.89}, "neighbours": {"Zr": "6 Ga (1 at 2.89, 4 at 2.94 and 1 at 3.12 Å), 6 Zn at 2.92 to 3.03 Å and 2 Zr at 3.31 Å", "Zn": "4 Ga (2 at 2.45, 1 at 2.48 and 1 at 2.86 Å) and 6 Zr at 2.92 to 3.03 Å", "Ga": "4 Zn (2 at 2.45, 1 at 2.48 and 1 at 2.86 Å) and 6 Zr (1 at 2.89, 4 at 2.94 and 1 at 3.12 Å)"}, "shortest_distances_of_other_pairs_Å": {"Zn–Zn": 3.68, "Ga–Ga": 3.86}, "lowest_mixture_of_other_formulas": [{"formula": "ZrZn2Ga", "space_group": "P4/mmm", "share_of_atoms": 0.667, "formation_energy_eV_per_atom": -0.467, "structure_is_by_analogy": true}, {"formula": "ZrGa", "space_group": "I4_1/amd", "share_of_atoms": 0.333, "formation_energy_eV_per_atom": -0.724, "structure_is_from": "the Materials Project"}], "energy_above_that_mixture_meV_per_atom": -8}, "structure": {"cell": {"a": 6.562, "b": 4.195, "c": 7.421}, "sites": [["Zr", "4c", 0.0021, 0.25, 0.2187], ["Zn", "4c", 0.2104, 0.25, 0.5835], ["Ga", "4c", 0.2739, 0.25, 0.9126]], "relaxed_in": "r²SCAN", "before_relaxation": {"source": "a guess, made by putting other elements into another crystal's structure, and relaxing or resizing it with learned potentials", "space_group": "Pnma", "cell": {"a": 6.584, "b": 4.164, "c": 7.458}, "sites": [["Zr", "4c", 0.0034, 0.25, 0.2102], ["Zn", "4c", 0.1997, 0.25, 0.582], ["Ga", "4c", 0.2775, 0.25, 0.9095]]}}, "notes_on_the_results": {"notes": ["Another structure of this formula, one from Alexandria in space group P6_3/mmc, lies 5 meV per atom above the crystal, which counts as a tie, and has nearly the same volume.", "The relaxed crystal is itself among the listed phases, one built by analogy with a form of NpZnGa.", "No lower state came from starting with parallel spins."]}, "run_times": {"relaxation_and_ground_state": ["The learned potential PET-MAD, first guess at the structure, which DFT may not use (12 atoms): 13 s on 4 vCPUs (AMD EPYC).", "r²SCAN single point, 5 runs (12 atoms): from 11 s (168 k-points, light settings) to 34 s (432 k-points) on 4 vCPUs, summing to 1.7 min.", "r²SCAN relaxation (12 atoms, 200 k-points, 7 steps): 9 s on 16 vCPUs (AMD EPYC).", "r²SCAN single point with band energies (12 atoms, 224 k-points, bands at 210 k-points): 12 s on 16 vCPUs (Intel Xeon).", "Together these used 13 vCPU-minutes."]}}